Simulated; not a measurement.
{"formula": "YAgS2", "space_group": "R-3m", "property": "electric field gradients and quadrupole couplings", "method": {"name": "r²SCAN+rVV10", "program": "dft", "known_error": "In our tests on 74 crystals, 83 quadrupole couplings of various elements lay typically 10% from the measured ones, and within 25% four times in five, though small ones can be far off."}, "notes": ["The gradients are for atoms at rest. Vzz is the tensor's principal value of largest size. A coupling is the size of eQVzz/h, for the isotope's tabulated quadrupole moment Q (Stone, IAEA, INDC(NDS)-0833, 2021).", "The remaining notes are on the crystal's structure and ground state.", "r²SCAN+rVV10 puts Cu's and Ag's filled d levels too high, so such a compound's gap is typically 0.6 to 1.1 eV too narrow, and can close."], "structure": {"cell": {"a": 4.032, "c": 22.571}, "sites": [["Ag", "3a", 0, 0, 0], ["Y", "3b", 0, 0, 0.5], ["S", "6c", 0, 0, 0.1035]], "relaxed_in": "r²SCAN+rVV10", "starting_structure": "a calculated one from the Alexandria database"}, "values": {"sites": {"Ag": {"Vzz_1e21_V_per_m2": -21.2, "asymmetry": 0.0}, "Y": {"Vzz_1e21_V_per_m2": 2.1, "asymmetry": 0.0}, "S": {"Vzz_1e21_V_per_m2": 5.4, "asymmetry": 0.0, "Vzz_axis": "along c (towards a neighbouring Ag)", "isotope": "33S", "quadrupole_coupling_size_MHz": 9.07, "highest_NQR_line_MHz": 4.53}}}, "ground_state": {"method": "r²SCAN+rVV10", "program": "dft", "energy_above_hull_meV_per_atom": 79, "magnetic_order": "none"}, "notes_on_the_results": {"notes": ["By Löwdin's projections, S's p orbital along the axis of Vzz holds 1.56 electrons, and the two across it 1.67 each on average. These counts move charge from anions to cations, so they compare only between sites with like neighbours, and to about 0.03 electron. In our tests an imbalance of under 0.2 electron followed the gradient poorly.", "The remaining notes are on the crystal's structure and ground state.", "The crystal lies 79 meV per atom above another structure of this formula, one built by analogy with a form of YAgTe₂, in space group P-42_1m."]}, "run_times": {"this_property": ["r²SCAN+rVV10 single point with electric field gradients (4 atoms, 400 k-points): 12 s on 4 vCPUs (Intel Xeon).", "r²SCAN+rVV10 single point (4 atoms, 400 k-points): 12 s on 4 vCPUs (Intel Xeon).", "Together these used 96 vCPU-seconds."]}}